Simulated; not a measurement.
{"formula": "Rb3NaU3Se8", "space_group": "C2/m", "property": "relaxed structure and formation energy", "method": {"name": "r²SCAN+rVV10", "program": "dft", "known_error": "On compounds of Pa to Cm in our tests, with or without rVV10, it missed over 50 measured formation enthalpies by 0.07 to 0.08 eV per atom and 147 volumes by 2.2% on average. Its competing phases and elements may have used any of our builds. Put on one zero, their energies agreed within 0.13 meV per atom in nine of ten, but about one magnetic run in fifty ended in another state."}, "notes": ["A learned potential took the relaxation's first steps, and DFT finished it. No distortion of lower symmetry was looked for, except any that an order of spins or orbitals brings, so the crystal may be unstable against one.", "The values with spin–orbit coupling rest on a further run, with no atom moved and the spins started along c. All the others leave it out. With Pa to Cm we haven't tested the coupling's effect on the formation energy against measurement, and it can differ much between functionals and between programs.", "The hull is built from a list of measured and predicted phases of these elements, in the same method. Most of those were relaxed by a learned potential and then loosely by DFT, which in a few left the potential's cell as it was.", "In our tests the cohesive energies of Th to Cm missed by up to 1 eV per atom.", "A label such as Rb1 counts that element's sites, in the structure's order.", "The formation energy is relative to bcc Rb, bcc Na, α-U and trigonal Se.", "Our list of phases has no other structure of this formula, so none was compared.", "A partly filled 5f shell has several states in r²SCAN, and a calculation can end in one that is up to 0.1 eV per atom above the lowest, with another gap and another ranking of the magnetic orders.", "The moments on uranium are the spins alone, without the orbital moment, which opposes the spin and is usually as large or larger. The real moments on uranium, and their order, may be quite different, or they may vanish.", "Uranium has no stable isotope, so this crystal is radioactive.", "r²SCAN+rVV10 can choose the wrong magnetic order, or give one to a crystal that really has none."], "caution": "Some of these results are doubtful; see the notes after them.", "structure": {"cell": {"a": 14.622, "b": 8.477, "c": 9.374, "beta": 122.03}, "sites": [["Rb", "2a", 0, 0, 0], ["Rb", "4e", 0.25, 0.25, 0], ["Na", "2d", 0, 0.5, 0.5], ["U", "2c", 0, 0, 0.5], ["U", "4f", 0.25, 0.25, 0.5], ["Se", "4i", 0.2337, 0, 0.6961], ["Se", "4i", 0.2606, 0, 0.3065], ["Se", "8j", 0.0229, 0.2355, 0.309]], "relaxed_in": "r²SCAN+rVV10", "before_relaxation": {"source": "a calculated one from the Alexandria database", "space_group": "C2/m", "cell": {"a": 14.694, "b": 8.524, "c": 9.498, "beta": 121.63}, "sites": [["Rb", "2a", 0, 0, 0], ["Rb", "4e", 0.25, 0.25, 0], ["Na", "2d", 0, 0.5, 0.5], ["U", "2c", 0, 0, 0.5], ["U", "4f", 0.25, 0.25, 0.5], ["Se", "4i", 0.2318, 0, 0.6918], ["Se", "4i", 0.2604, 0, 0.3088], ["Se", "8j", 0.0242, 0.2336, 0.3119]]}}, "values": {"formation_energy_eV_per_atom": -1.559, "energy_above_hull_meV_per_atom": 8, "cohesive_energy_eV_per_atom": 4.44, "band_gap_eV": 0.42, "gap_is_direct": false, "least_direct_gap_eV": 0.47, "density_g_per_cm3": 5.48, "volume_Å3_per_atom": 32.84, "magnetic_order": "ferromagnetic", "kind_of_order_is_decided_in_this_method": false, "net_moment_μB_per_formula_unit": 6.0, "formation_energy_with_spin_orbit_eV_per_atom": -1.562, "band_gap_with_spin_orbit_eV": 0.35, "dimensions_of_bonding": 3, "is_polar": false, "nearest_neighbours_Å": {"U–Se": 2.82, "Na–Se": 2.97, "Rb–Se": 3.34}, "neighbours": {"Rb1": "6 Se (2 at 3.34 and 4 at 3.39 Å)", "Rb2": "6 Se (2 at 3.46, 2 at 3.47 and 2 at 3.51 Å) [RbSe₆ octahedron, angles 75 to 105°]", "Na": "6 Se (2 at 2.97 and 4 at 3.00 Å) [NaSe₆ octahedron, angles 83 to 97°]", "U1 and U2": "6 Se at 2.82 to 2.90 Å [USe₆ octahedron, angles 85 to 95°]", "Se1": "3 U at 2.90 Å and 2 Rb at 3.46 Å", "Se2": "2 U at 2.85 Å, 1 Na at 2.97 Å and 3 Rb (1 at 3.34 and 2 at 3.51 Å)", "Se3": "2 U at 2.82 Å, 1 Na at 3.00 Å and 2 Rb at 3.39 and 3.47 Å"}, "lowest_mixture_of_other_formulas": [{"formula": "Rb2U2Se5", "space_group": "Cmce", "share_of_atoms": 0.6, "formation_energy_eV_per_atom": -1.573, "structure_is_from": "Alexandria"}, {"formula": "Rb3NaU2Se6", "space_group": "C2/m", "share_of_atoms": 0.267, "formation_energy_eV_per_atom": -1.578, "structure_is_from": "Alexandria"}, {"formula": "Na2USe3", "space_group": "C2/m", "share_of_atoms": 0.133, "formation_energy_eV_per_atom": -1.519, "structure_is_by_analogy": true}], "energy_above_that_mixture_meV_per_atom": 8}, "notes_on_the_results": {"notes": ["Another state ties with parallel spins, which are shown by convention.", "Through its 6 Se, Na shares edges with 6 U. Through its 6 Se, each U shares edges with 2 Na and 4 U. That count leaves out Rb.", "The relaxed crystal is itself among the listed phases, one from Alexandria.", "The magnetic order is undecided, since the lowest states are too close to rank with confidence.", "The band gap is indirect, from Γ to a point near k = (0.97, 0.34, −0.17). Both edges of the gap belong to the majority spin. The least direct gap within one spin lies at a point near k = (0.99, 0.34, −0.48). r²SCAN puts the filled 5f levels of uranium too high and the empty ones too low, so the real gap may be much wider than r²SCAN's. Here k is in the reciprocal axes of the conventional cell.", "Spin–orbit coupling changes the gap by at most a third, and on average narrows the direct gaps by under a third of the least one, so the bands are taken not to be inverted by it."]}, "run_times": {"relaxation_and_ground_state": ["The learned potential PET-OMat, first guess at the structure, which DFT may not use (15 atoms): 7 s on 4 vCPUs (Intel Xeon).", "r²SCAN+rVV10 single point, 20 runs (spin-polarised): from 7 s (15 atoms, 24 k-points) to 2.9 min (60 atoms, 12 k-points, light settings) on 16 vCPUs, summing to 12 min.", "r²SCAN+rVV10 single point (15 atoms, 3×3×3 k-mesh, light settings): 11 s on 4 vCPUs (AMD EPYC).", "r²SCAN+rVV10 relaxation (15 atoms, 45 k-points, spin-polarised, 6 steps): 7.4 min on 16 vCPUs (Intel Xeon).", "r²SCAN+rVV10 single point with band energies, 4 runs (15 atoms, spin-polarised): from 18 s (3×3×3 k-mesh, bands at 17 k-points) to 70 s (84 k-points, bands at 100 k-points) on 16 vCPUs (Intel Xeon), summing to 3.3 min.", "r²SCAN+rVV10+SOC single point with band energies, 2 runs (15 atoms, 3×3×3 k-mesh): 53 s (bands at 17 k-points) and 97 s (with a search for the band edges over many further k-points) on 16 vCPUs (Intel Xeon).", "Together these used 6.7 vCPU-hours."]}}